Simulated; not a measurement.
{"formula": "Y2V2O7", "space_group": "P-1", "property": "surface energy and band edges", "of": {"face": "(0 1 0)", "termination": "O, with YO at 0.68 Å beneath it as cut"}, "method": {"name": "r²SCAN+U (U = 1 eV on V) on a slab, with HSE06 for the band edges that are marked so", "program": "dft", "known_error": "Magnets with a gap are untested, and on ten faces of other crystals ionisation energies were on average 0.8 eV too low in r²SCAN and 0.4 eV off in HSE06, and up to 1.7 and 1.1 too low. No slab in those tests had a U."}, "notes": ["The slab was started in the crystal's magnetic order, and no other was tried at the face.", "The moments are sizes, for each element's outermost atoms, however deep those lie. Each is within a sphere whose radius is about 0.4 of its atom's shortest bond, so a change in that bond at the face changes the value by that alone.", "The cut breaks 4.3 V–O (1.75 Å) and 4.3 Y–O (2.17 Å) bonds per nm², for the two new faces together.", "The slab is bare and stoichiometric. A learned potential (PET-OMat) chose its cut and starting positions, from which r²SCAN+U relaxed it, with its middle held. A reconstruction may have been missed.", "The remaining notes are on the crystal's structure and ground state.", "In our tests on oxides, the gap in r²SCAN with a U missed measured ones by 0.5 eV on average, and was about as often too wide as too narrow.", "r²SCAN+U can choose the wrong magnetic order, or give one to a crystal that really has none.", "With a U, an order of the d orbitals can distort a crystal far more than it really does."], "caution": "Some of these results are doubtful; see the notes after them.", "structure": {"cell": {"a": 5.787, "b": 7.261, "c": 8.158, "alpha": 82.98, "beta": 81.17, "gamma": 71.27}, "sites": [["Y", "2i", 0.1805, 0.3525, 0.3456], ["Y", "2i", 0.2016, 0.8407, 0.8437], ["V", "2i", 0.2325, 0.8354, 0.4417], ["V", "2i", 0.2865, 0.3072, 0.8994], ["O", "2i", 0.0521, 0.0851, 0.3514], ["O", "2i", 0.0947, 0.6436, 0.4252], ["O", "2i", 0.1118, 0.1436, 0.9347], ["O", "2i", 0.1259, 0.5468, 0.835], ["O", "2i", 0.4163, 0.3035, 0.08], ["O", "2i", 0.4439, 0.7974, 0.6032], ["O", "2i", 0.483, 0.7788, 0.2488]], "relaxed_in": "r²SCAN+U (U = 1 eV on V)", "starting_structure": "a calculated one from the Materials Project", "slab": {"atoms": 132, "thickness_A": 20.6, "surface_cell": {"a": 5.79, "b": 16.32, "gamma": 98.8}}}, "values": {"surface_energy_J_per_m2": 1.02, "ionisation_energy_eV": 3.84, "electron_affinity_eV": 3.07, "ionisation_energy_hse06_eV": 4.38, "electron_affinity_hse06_eV": 2.75, "gap_at_face_eV": 0.77, "tensile_surface_stress_averaged_over_directions_N_per_m": 0.9, "outer_atoms_move_out_from_slab_middle_A": {"O": -0.34}, "moment_within_spheres_of_topmost_atoms_μB": {"V": 0.74}, "their_moment_within_spheres_in_the_crystal_μB": {"V": 0.22}}, "ground_state": {"method": "r²SCAN+U", "program": "dft", "energy_above_hull_meV_per_atom": 79, "magnetic_order": "ferromagnetic", "kind_of_order_is_decided_in_this_method": false}, "notes_on_the_results": {"notes": ["In HSE06 the crystal and the slab may have their open shells in different states, so its band edges are less sure.", "The surface stress isn't converged with thickness: a thinner slab gives 1.4 N/m.", "In the slab's middle, the orbitals that have a U started from the crystal's own filling. Near its faces they went on from a thinner slab's, which had started from that too. The free atoms were slightly shaken. Some or all of the outer V ions ended in another filling than the crystal's. The outer ions' other fillings weren't searched, and one may lie lower.", "Another cut of this face gives 0.92 J/m².", "The remaining notes are on the crystal's structure and ground state.", "The crystal's relaxation began in space group C2/m with 11 atoms in the primitive cell, and didn't keep that symmetry.", "Another structure of this formula, one from the Materials Project in space group Fd-3m, lies 39 meV per atom below the crystal.", "The magnetic order is undecided, since an order that lay near or below parallel spins in rougher runs has no final run on this structure."]}, "run_times": {"this_property": ["The learned potential PET-OMat, first guess at the structure, which DFT may not use (44 atoms): 11 s on 4 vCPUs (Intel Xeon).", "The learned potential PET-OMat, screening and relaxations of candidate slabs, 4 runs: from 2.5 min (at most 96 atoms, 1 face) to 15 min (at most 200 atoms, 10 faces) on 16 vCPUs, summing to 33 min.", "r²SCAN+U relaxation in a fixed cell, 12 runs (spin-polarised): from 1.9 min (44 atoms, 16 k-points, cell with vacuum, 8 steps) to 15 min (176 atoms, 4 k-points, cell with vacuum, 7 steps) on 16 vCPUs (AMD EPYC), summing to 84 min.", "r²SCAN+U single point, 17 runs (spin-polarised): from 47 s (88 atoms, 3 k-points, cell with vacuum) to 15 min (176 atoms, 15 k-points, cell with vacuum) on 16 vCPUs, summing to 62 min.", "r²SCAN+U single point with band energies, 5 runs (spin-polarised): from 15 s (22 atoms, 24 k-points, bands at 1 k-point) to 24 min (176 atoms, 10 k-points, bands at 14 k-points, cell with vacuum) on 16 vCPUs, summing to 53 min.", "HSE06 single point with band energies (22 atoms, 24 k-points, bands at 4 k-points, spin-polarised): 76 s on 16 vCPUs (AMD EPYC).", "HSE06 single point, 3 runs (3 k-points, spin-polarised, cell with vacuum): from 2.8 h (88 atoms) to 9.0 h (132 atoms) on 32 vCPUs, summing to 16 h.", "Together these used 559 vCPU-hours.", "These runs were for 5 cuts of its faces together."]}}